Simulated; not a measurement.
{"formula": "K4NaCuAs2", "space_group": "P6_3/mmc", "property": "electric field gradients and quadrupole couplings", "method": {"name": "r²SCAN+rVV10", "program": "dft", "known_error": "In our tests on 74 crystals, 83 quadrupole couplings of various elements lay typically 10% from the measured ones, and within 25% four times in five, though small ones can be far off."}, "notes": ["The gradients are for atoms at rest. Vzz is the tensor's principal value of largest size. A coupling is the size of eQVzz/h, for the isotope's tabulated quadrupole moment Q (Stone, IAEA, INDC(NDS)-0833, 2021). A site's number counts its element's sites in the structure's order."], "caution": "The crystal's structure or ground state is in some doubt; see the notes after the results.", "structure": {"cell": {"a": 5.584, "c": 18.581}, "sites": [["K", "4e", 0, 0, 0.1528], ["K", "4f", "1/3", "2/3", 0.0518], ["Na", "2c", "1/3", "2/3", 0.25], ["Cu", "2d", "1/3", "2/3", 0.75], ["As", "4f", "1/3", "2/3", 0.627]], "relaxed_in": "r²SCAN+rVV10", "starting_structure": "a calculated one, made by putting other elements into a structure from the Materials Project or the Crystallography Open Database and relaxing it with the learned potential PET-OMat"}, "values": {"sites": {"K1": {"Vzz_1e21_V_per_m2": 4.8, "asymmetry": 0.0, "isotope": "39K", "quadrupole_coupling_size_MHz": 7.0, "highest_NQR_line_MHz": 3.5}, "K2": {"Vzz_1e21_V_per_m2": -0.73, "asymmetry": 0.0, "isotope": "39K", "quadrupole_coupling_size_MHz": 1.06, "highest_NQR_line_MHz": 0.532}, "Na": {"Vzz_1e21_V_per_m2": 0.54, "asymmetry": 0.0, "isotope": "23Na", "quadrupole_coupling_size_MHz": 1.36, "highest_NQR_line_MHz": 0.678}, "Cu": {"Vzz_1e21_V_per_m2": -8.16, "asymmetry": 0.0, "Vzz_axis": "along c (towards a neighbouring As)", "isotope": "63Cu", "quadrupole_coupling_size_MHz": 43.4, "highest_NQR_line_MHz": 21.7}, "As": {"Vzz_1e21_V_per_m2": -0.08, "asymmetry": 0.0, "isotope": "75As", "quadrupole_coupling_size_MHz": 0.604, "highest_NQR_line_MHz": 0.302}}}, "ground_state": {"method": "r²SCAN+rVV10", "program": "dft", "energy_above_hull_meV_per_atom": 63, "magnetic_order": "none"}, "notes_on_the_results": {"notes": ["By Löwdin's projections, Cu's d orbitals hold 9.78 electrons, and dxy + dx²−y² − (dxz + dyz)/2 − dz² is +0.16, with z along the axis of Vzz. These counts move charge from anions to cations, so they compare only between sites with like neighbours, and to about 0.03 electron. A positive imbalance makes Vzz more positive, but uneven p orbitals, which aren't counted, often outweigh it.", "The remaining notes are on the crystal's structure and ground state.", "At its size, the gap in r²SCAN+rVV10 is typically 20 to 40% too narrow, by our tests, and can be under half the real one."]}, "run_times": {"this_property": ["r²SCAN+rVV10 single point with electric field gradients (16 atoms, 98 k-points): 59 s on 4 vCPUs (Intel Xeon).", "r²SCAN+rVV10 single point (16 atoms, 98 k-points): 55 s on 4 vCPUs (Intel Xeon).", "Together these used 7.6 vCPU-minutes."]}}